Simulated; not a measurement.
{"formula": "Sr3GeO5", "space_group": "I4cm", "property": "pair of antisites", "of": {"defect": "Ge and Sr on each other's sites", "charge": 0}, "method": {"name": "r²SCAN supercell, relaxed in a fixed cell", "program": "dft", "known_error": "It wasn't checked against measurement; in our tests larger cells changed it by up to 0.52 eV, and may change it by more where the two atoms aren't neighbours or leave their sites."}, "notes": ["Only the neutral defect was calculated, though in a crystal with a gap a charged one may cost less.", "An element's sites are numbered in the order in which the structure lists them.", "The remaining notes are on the crystal's structure and ground state.", "The gap in r²SCAN is typically 20 to 30% too narrow, by our tests."], "caution": "The crystal's structure or ground state is in some doubt; see the notes after the results.", "structure": {"cell": {"a": 6.878, "c": 11.27}, "sites": [["Sr", "4a", 0, 0, 0], ["Sr", "8c", 0.1804, 0.6804, 0.2411], ["Ge", "4b", 0.5, 0, 0.4899], ["O", "4a", 0, 0, 0.2303], ["O", "8c", 0.1406, 0.6406, 0.5869], ["O", "8c", 0.1407, 0.6407, 0.8928]], "relaxed_in": "r²SCAN", "starting_structure": "a calculated one from the Materials Project"}, "values": {"energy_to_exchange_two_nearby_atoms_eV": null}, "ground_state": {"method": "r²SCAN", "program": "dft", "energy_above_hull_meV_per_atom": 24, "magnetic_order": "none"}, "notes_on_the_results": {"notes": ["Its energy isn't settled. Of the 40 atoms over 5.0 Å away, it moves 1 by more than the 0.5 Å that is allowed. The largest such move is O's 0.56 Å, so the supercell may be too small for it, or the crystal unstable. In a supercell of 90 atoms that repeats every 11.3 Å, the calculation gave 5.22 eV for the exchange of Ge–Sr2 (3.31 Å). The swap is set against the supercell relaxed without it, which lies 0.09 eV under the undistorted crystal. A lone swap's energy in this crystal may be very different, so nothing here counts as a value. A learned potential (PET-OMat) gave DFT its first guess.", "The remaining notes are on the crystal's structure and ground state.", "Another structure of this formula, one from the Materials Project in space group P4/ncc, lies 18 meV per atom below the crystal."]}, "run_times": {"this_property": ["The learned potential PET-OMat, relaxations of a supercell with an antisite pair (90 atoms, 3 defect positions): 3.8 min on 16 vCPUs (AMD EPYC).", "r²SCAN relaxation in a fixed cell, 4 runs (90 atoms, 4 k-points): from 23 s (7 steps) to 29 s (9 steps) on 16 vCPUs, summing to 1.8 min.", "r²SCAN single point, 8 runs (90 atoms): from 22 s (4 k-points, spin-polarised) to 1.9 min (3×3×3 k-mesh) on 16 vCPUs, summing to 7.5 min.", "r²SCAN single point, 2 runs (18 atoms): 6 s (20 k-points) and 17 s (135 k-points) on 4 vCPUs (AMD EPYC 9R45).", "Together these used 3.5 vCPU-hours.", "Its runs, timed or not, include those on the perfect crystal."]}}